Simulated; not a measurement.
{"formula": "K3CeY2Se6", "space_group": "C2/m", "property": "lattice thermal conductivity", "of": {"temperature_K": 300}, "method": {"name": "the phonons' Boltzmann equation with three-phonon, four-phonon and isotope scattering but none by spins, and wave-like tunnelling between branches, on forces from r²SCAN+rVV10", "program": "The DFT code, phono3py 4.13 and FourPhonon 1.3, with our own scripts for the force constants", "known_error": "In our test of r²SCAN near 300 K on 44 crystals that are bonded in three dimensions, it lay typically 13% above single crystals' measured values and 50% above polycrystals', and one in ten was off by a factor of 2. None of those was a metal or a magnet, or held hydrogen."}, "notes": ["Ce and Y are ordered here on sites with like surroundings, over which a real sample may mix them at random. The conductivity is the ordered model's. Scattering by disorder is left out, so the disordered alloy's may be several times lower, above all where it mixes unlike masses.", "The conductivity is a mean over directions, for the perfect lattice as it is at 0 K, whether or not that survives to this temperature.", "The force constants were fitted to the forces in 118 randomly displaced supercells, with Born charges found by perturbation theory with PBEsol+U, on the crystal as relaxed in that, with a U of 4 eV on Ce.", "The forces are those of the ferromagnetic state that was calculated, at 0 K. Heat that the spins carry is left out, and so is their scattering of phonons. That scattering would lower the lattice's part, above all where the spins are disordered. In our test at 300 K, MnF₂, MnO and MnTe, and NiO and Fe₂O₃ with a U, came out at 0.7 to 1.4 times their measured conductivities, but Cr₂O₃ at 3.4 times.", "The strongest bonds set the cubic forces' share, which says little of a loosely held atom.", "The carriers' medians are weighted by the heat that each mode carries, and that of the free path needn't be the product of the other two. These medians follow whichever modes still carry the heat, so more scattering can raise them.", "The carriers' speed along a direction is only its part that way, and the figures that name no direction are of the mean.", "Branches are counted from the lowest at each wavevector.", "The phonons' mesh has 810 wavevectors, and a listed mode's share of the heat is that of all its equivalent wavevectors together. The modes nearest Γ also stand for the longer waves that the mesh misses, so their shares, and those of the lowest frequencies, depend on the mesh.", "Tunnelling between branches is in the conductivity, and is left out of the shares of the heat and of the medians.", "An element's sites are numbered in the order in which the structure lists them.", "The heat capacity and the diffusivity too are the vibrations' alone.", "Wavevectors q are in the reciprocal axes of the conventional cell.", "The remaining notes are on the crystal's structure and ground state.", "r²SCAN leaves the 4f electron of trivalent Ce at the Fermi level, which can make an insulator a metal. A partly filled 4f shell has several states in r²SCAN, and a calculation can end in one that is up to 0.1 eV per atom above the lowest.", "r²SCAN+rVV10 can choose the wrong magnetic order, or give one to a crystal that really has none."], "caution": "The crystal's structure or ground state is in some doubt; see the notes after the results.", "values": {"conductivity_W_per_m_K": 3.5, "conductivity_by_axis_W_per_m_K": {"a": 4.6, "b": 4.0, "c": 2.3}, "principal_conductivities_W_per_m_K": [2.0, 4.0, 4.6], "isotopically_pure_conductivity_W_per_m_K": 3.6, "conductivity_in_100_nm_grains_W_per_m_K": 2.7, "conductivity_by_axis_within_one_100_nm_grain_W_per_m_K": {"a": 3.5, "b": 3.1, "c": 1.8}, "frequency_below_which_heat_is_carried_in_100_nm_grains_cm-1": {"50%": 71, "90%": 136}, "percent_of_heat_by_the_lowest_three_branches_in_100_nm_grains": 45, "lattice_thermal_diffusivity_mm2_per_s": 2.6, "isochoric_heat_capacity_MJ_per_m3_K": 1.36, "heat_carriers": {"median_free_path_nm": 19, "median_speed_km_per_s": 1.8, "median_lifetime_ps": 11, "percent_of_heat_capacity_that_carries_half_the_heat": 4.2}, "heat_carriers_along_the_best_direction": {"median_speed_km_per_s": 1.5, "median_lifetime_ps": 11, "percent_of_heat_capacity_that_carries_half_the_heat": 2.5}, "heat_carriers_along_the_worst_direction": {"median_speed_km_per_s": 0.94, "median_lifetime_ps": 10, "percent_of_heat_capacity_that_carries_half_the_heat": 1.9}, "frequency_below_which_heat_is_carried_cm-1": {"50%": 62, "90%": 129}, "percent_of_heat_by_frequency_cm-1": {"0 to 20": 11, "20 to 40": 18, "40 to 60": 19, "60 to 80": 19, "80 to 100": 14, "100 to 120": 6, "120 to 140": 6, "140 to 160": 2, "over 160": 5}, "percent_of_heat_by_branch": {"1": 18, "2": 17, "3": 19, "4": 5, "5": 5, "6": 6, "7 to 36": 30}, "modes_that_carry_the_most_heat": [{"branch": 3, "at": "q = (1/9, 0, 0)", "equivalent_wavevectors": 2, "frequency_cm-1": 22, "speed_km_per_s": 4.2, "lifetime_ps": 85, "percent_of_heat": 2.4}, {"branch": 2, "at": "q = (1/9, 0, −1/9)", "equivalent_wavevectors": 2, "frequency_cm-1": 13, "speed_km_per_s": 2.2, "lifetime_ps": 270, "percent_of_heat": 2.0}, {"branch": 1, "at": "q = (0, 1/5, 1/9)", "equivalent_wavevectors": 4, "frequency_cm-1": 16, "speed_km_per_s": 2.4, "lifetime_ps": 90, "percent_of_heat": 1.4}, {"branch": 3, "at": "q = (0, 0, 1/9)", "equivalent_wavevectors": 2, "frequency_cm-1": 18, "speed_km_per_s": 3.7, "lifetime_ps": 62, "percent_of_heat": 1.2}, {"branch": 3, "at": "q = (0, 1/5, 0)", "equivalent_wavevectors": 2, "frequency_cm-1": 23, "speed_km_per_s": 4.3, "lifetime_ps": 38, "percent_of_heat": 1.2}, {"branch": 1, "at": "q = (1/9, 0, −1/9)", "equivalent_wavevectors": 2, "frequency_cm-1": 13, "speed_km_per_s": 2.1, "lifetime_ps": 130, "percent_of_heat": 0.9}, {"branch": 1, "at": "q = (0, 1/5, 0)", "equivalent_wavevectors": 2, "frequency_cm-1": 11, "speed_km_per_s": 2.0, "lifetime_ps": 120, "percent_of_heat": 0.8}, {"branch": 3, "at": "q = (1/9, 1/5, −1/9)", "equivalent_wavevectors": 4, "frequency_cm-1": 32, "speed_km_per_s": 4.1, "lifetime_ps": 18, "percent_of_heat": 0.8}], "heat_capacity_weighted_anharmonic_linewidth_percent_of_frequency": 1.1, "cubic_forces_at_classical_thermal_displacements_percent_of_harmonic": 20, "four_phonon_percent_of_heat_carrying_phonons_scattering": 10, "tunnelling_percent_of_conductivity": 7}, "structure": {"cell": {"a": 7.346, "b": 12.726, "c": 7.938, "beta": 107.99}, "sites": [["K", "2a", 0, 0, 0], ["K", "4g", 0, 0.3353, 0], ["Ce", "2d", 0, 0.5, 0.5], ["Y", "4h", 0, 0.1669, 0.5], ["Se", "4i", 0.2273, 0, 0.7095], ["Se", "8j", 0.2413, 0.3288, 0.7099]], "relaxed_in": "r²SCAN+rVV10", "starting_structure": "a calculated one from the Alexandria database"}, "ground_state": {"method": "r²SCAN+rVV10", "program": "dft", "energy_above_hull_meV_per_atom": 4, "magnetic_order": "ferromagnetic", "kind_of_order_is_decided_in_this_method": false}, "notes_on_the_results": {"notes": ["The direction of the lowest principal value lies 2° from the normal to a and b.", "The conductivity would be 13% higher without four-phonon scattering, and 1% lower in the relaxation-time approximation.", "Our own correction for the longest sound waves, which phono3py's mesh samples poorly, gives 7% of the conductivity.", "The grains' walls are taken to scatter every phonon. The conductivity in grains includes 0.24 W/(m K) of tunnelling, which was calculated again with the walls' scattering added to the modes' widths. The values by axis within one grain include tunnelling.", "Tunnelling isn't calculated again for the mean values without four-phonon scattering and with one isotope of each element, but is held at 0.23 W/(m K).", "By the fitted force constants, the lowest optical mode at Γ is 75 cm⁻¹, with 46% of its kinetic energy on Ce, 37% on Se (25% on Se2 and 12% on Se1) and 16% on Y; and the lowest mode of the waves that double the cell, at q = (0, 0, 1/2), is 40 cm⁻¹, moving the atoms mostly along b, with 53% of its kinetic energy on Se (36% on Se2 and 17% on Se1), 26% on Y and 21% on Ce. Under 40 cm⁻¹ the fit can be off by tens of cm⁻¹, and can hide a weak instability. A mode can be low because its atoms are heavy, so these shares needn't show which atom is held most loosely.", "A separate calculation of its harmonic spectrum, by frozen waves, found no imaginary mode at its own wavevectors.", "The remaining notes are on the crystal's structure and ground state.", "The magnetic order is undecided, since the lowest states are too close to rank with confidence. The spins lie 7.3 Å or more apart and hardly couple, so they would be paramagnetic at all but the lowest temperatures.", "Beside the open 4f shell of trivalent Ce, the gap in r²SCAN+rVV10 usually opens at the 4f levels, and one of this size was typically a third of HSE06's in our tests."]}, "run_times": {"this_property": ["Drawing of randomly displaced supercells: 1 s on 4 vCPUs (AMD EPYC).", "r²SCAN+rVV10 single point, 122 runs (spin-polarised): from 18 s (36 atoms, 6 k-points) to 5.0 min (60 atoms, 9 k-points) on 16 vCPUs, summing to 3.3 h.", "PBEsol+U single point, 5 runs (12 atoms, spin-polarised): from 24 s (3×3×3 k-mesh) to 2.4 min (108 k-points) on 4 vCPUs (Intel Xeon), summing to 4.1 min.", "PBEsol+U search for the lowest filling of the orbitals, 2 runs (12 atoms, 8 k-points, spin-polarised, light settings): 13 to 32 s each on 4 vCPUs (Intel Xeon).", "PBEsol+U relaxation (12 atoms, 3×3×3 k-mesh, spin-polarised, 5 steps): 66 s on 16 vCPUs (Intel Xeon).", "PBEsol+U single point with band energies, 3 runs (12 atoms, 108 k-points, spin-polarised): from 32 s (bands at 47 k-points) to 45 s (bands at 69 k-points) on 16 vCPUs (Intel Xeon), summing to 2.0 min.", "PBEsol+U DFPT permittivity and Born charges with their ground state (12 atoms, 45 k-points, 96-point k-mesh for the field's response in a reduced basis, spin-polarised): 7.0 min on 16 vCPUs (Intel Xeon).", "phono3py and FourPhonon, phonon Boltzmann transport with three-phonon scattering and randomly sampled four-phonon processes, after a fit of force constants to given forces (12 atoms, 810 three-phonon q-points): 6.5 min on 16 vCPUs (Intel Xeon).", "Together these used 58 vCPU-hours."]}}